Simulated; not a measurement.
{"formula": "YMgTiS4", "space_group": "Imma", "property": "band gap and magnetic moments under pressure", "method": {"name": "r²SCAN, from cells of slightly less and more volume with the shape and atoms relaxed, at 0 K", "program": "dft", "known_error": "In our tests of r²SCAN on nine mostly stiff crystals without moments, the gap's dE/d ln V was on average 1.0 eV from the measured one and its dE/dP 7 meV per GPa, though a soft crystal's error per GPa can be many times that, and those tests say nothing of a magnet's slopes."}, "notes": ["The remaining notes are on the crystal's structure and ground state.", "r²SCAN can choose the wrong magnetic order, or give one to a crystal that really has none."], "caution": "The crystal's structure or ground state is in some doubt; see the notes after the results.", "structure": {"cell": {"a": 7.489, "b": 7.736, "c": 10.759}, "sites": [["Y", "4a", 0, 0, 0], ["Mg", "4e", 0, 0.25, 0.6274], ["Ti", "4c", 0.25, 0.25, 0.25], ["S", "8h", 0, 0.0245, 0.2524], ["S", "8i", 0.2495, 0.25, 0.0173]], "relaxed_in": "r²SCAN", "starting_structure": "a calculated one from the Materials Project"}, "values": {"gap_slope_with_pressure_meV_per_GPa": -37.0, "gap_slope_with_log_volume_eV": 2.65, "least_direct_gap_slope_with_log_volume_eV": 1.64, "log_moment_slope_with_log_volume": 0.55, "hydrostatic_bulk_modulus_GPa": 71.5}, "ground_state": {"method": "r²SCAN", "program": "dft", "energy_above_hull_meV_per_atom": 69, "band_gap_eV": 0.18, "magnetic_order": "antiferromagnetic"}, "notes_on_the_results": {"notes": ["With 1% less and more volume (steps of 0.01 in ln V), and the shape and atoms relaxed, in the same magnetic order, the pressure changes by +0.73 and −0.70 GPa, which is a bulk modulus of 71.5 GPa. Each 1% of volume changes a by 0.42%, b by 0.30% and c by 0.27%.", "The r²SCAN gap changes by −27 meV when squeezed and by +26 meV when stretched, so dE/d ln V is 2.65 eV and dE/dP is −37.0 meV per GPa.", "The least direct gap changes by −16 meV when squeezed and by +16 meV when stretched, so its dE/d ln V is 1.64 eV and its dE/dP is −23.0 meV per GPa.", "The integral of the spin density's size, which is 0.15 μB per atom, changes by −0.56% when squeezed and by +0.54% when stretched, so d ln m/d ln V is 0.55.", "The remaining notes are on the crystal's structure and ground state.", "Calculated moments can open a gap as narrow as this crystal's in one that is really a metal, as r²SCAN's do in TaSe₂, though a real gap may also be wider."]}, "run_times": {"this_property": ["r²SCAN relaxation in a fixed cell, 6 runs (14 atoms, 5×5×5 k-mesh, spin-polarised): from 17 s (1 step) to 63 s (3 steps) on 16 vCPUs (Intel Xeon), summing to 3.6 min.", "r²SCAN single point with band energies, 3 runs (14 atoms, 5×5×5 k-mesh, bands at 137 k-points, spin-polarised): 16 to 32 s each on 16 vCPUs, summing to 68 s.", "Together these used 75 vCPU-minutes."]}}